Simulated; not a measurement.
{"formula": "CuSbS3", "space_group": "R-3", "property": "point defect", "of": {"defect": "S vacancy"}, "method": {"name": "HSE06 supercell at one k-point, with the atoms held where r²SCAN+rVV10 left them after a search in PBEsol, and corrected for its size", "program": "VASP 6.6.1, with our DFT code for the band gap and the permittivities, and pydefect 0.10.1 for the correction", "known_error": "Seven anion vacancies' levels were 0.5 eV from measured ones on average."}, "notes": ["The remaining notes are on the crystal's structure and ground state.", "r²SCAN+rVV10 puts Cu's and Ag's filled d levels too high, so such a compound's gap is typically 0.6 to 1.1 eV too narrow, and can close."], "caution": "Some of these results are doubtful; see the notes after them.", "values": {"host_band_gap_eV": 0.87, "stable_charges": [2, 1, 0], "further_charges_may_be_stable": true, "transition_levels": [{"charges": "+2/+1", "above_valence_band_eV": 0.6, "below_conduction_band_eV": 0.27}, {"charges": "+1/0", "above_valence_band_eV": 0.64, "below_conduction_band_eV": 0.23}]}, "structure": {"cell": {"a": 6.282, "c": 18.16}, "sites": [["Cu", "6c", 0, 0, 0.0752], ["Sb", "6c", 0, 0, 0.3345], ["S", "18f", 0.0033, 0.3522, 0.9168]], "relaxed_in": "r²SCAN+rVV10", "starting_structure": "a calculated one from the Alexandria database"}, "ground_state": {"method": "r²SCAN+rVV10", "program": "our DFT code", "energy_above_hull_meV_per_atom": 38, "magnetic_order": "none"}, "notes_on_the_results": {"notes": ["Charges from +2 to −2 were calculated, in a supercell of 60 atoms whose images lie 11.3 Å apart. There, at one mean-value k-point, away from Γ, VASP relaxed 14 defect structures with PBEsol, and then, with r²SCAN+rVV10, the best at each charge that the defect held. A relaxation stops, often at its first step in the second functional, once it is predicted to gain under 4 meV more in the first or 8 meV in the second, and that gain is counted. One that runs out of steps may have up to 50 meV left. The size correction (after Kumagai and Oba) uses a static permittivity of 7.3 to 18.4 by axis, from our DFT code's perturbation theory with r²SCAN. That functional gives this crystal a direct gap of only 0.34 eV, so the permittivity is a rough one, from a coarse k-mesh that avoids the points of high symmetry.", "VASP then ran HSE06 on four of the defect's structures and on the perfect cell, with the atoms held. Those are the states that were stable in r²SCAN or might become so, and the hybrid hasn't tested any other charge. The valence-band top is the perfect cell's highest level, moved by r²SCAN's step from its k-point to the true top, and the gap of 0.9 eV is HSE06's by our DFT code. These values leave out spin–orbit coupling, which narrows the ground state's gap by 0.02 eV.", "A charge of −1 isn't counted, since its last carriers may belong to the host, and stay near the defect only in so small a cell. But it may be a real state of the defect.", "As the Fermi level rises through the gap, the defect's charge seems to go from +2 to +1, then 0, then −1. (+2/+1) lies 0.60 eV above the valence-band top and 0.27 eV below the conduction-band bottom. (+1/0) lies 0.64 eV above the valence-band top and 0.23 eV below the conduction-band bottom. (0/−1) isn't settled, and came out 0.86 eV above the valence-band top and 0.01 eV below the conduction-band bottom.", "Counting from the valence-band top, the study from r²SCAN+rVV10's energies, in the same gap, has (+2/+1) at 0.45 eV; (+1/0) at 0.54 eV.", "At a charge of +2, its nearest Cu (at first 2.21 Å away) moves about 0.6 Å outwards, and its 2 nearest Sb (at first 2.54 Å away) move about 0.3 Å outwards. At a charge of +1, with one unpaired electron and 52% of the atoms' spin on three S and one Sb, its nearest Cu (at first 2.21 Å away) moves about 0.55 Å outwards, and its 2 nearest Sb (at first 2.54 Å away) move about 0.15 Å outwards. At a charge of 0, its nearest Cu (at first 2.21 Å away) moves about 0.5 Å outwards, and its 2 nearest Sb (at first 2.54 Å away) move about 0.05 Å inwards. At a charge of −1, with one unpaired electron, its nearest Cu (at first 2.21 Å away) moves about 0.5 Å outwards, and its 2 nearest Sb (at first 2.54 Å away) move about 0.1 Å inwards.", "Not every starting structure settled in the search for a distortion that traps an electron at a charge of +2, so a lower state at a charge of +1 may have been missed.", "In r²SCAN another spin lay about as low at a charge of 0. The hybrid wasn't run with that spin, so such a charge may be more stable than it seems here.", "The charge +1 is stable by only 0.02 eV, which is within this method's error, so it may not be stable at all."]}, "run_times": {"this_property": ["Our DFT code, r²SCAN single point, 2 runs (10 atoms): 8 s (4×4×4 k-mesh) and 12 s (200 k-points) on 4 vCPUs (AMD EPYC).", "Our DFT code, r²SCAN single point with band energies (10 atoms, 100 k-points, bands at 112 k-points): 9 s on 16 vCPUs (AMD EPYC).", "Our DFT code, r²SCAN single point with band energies (10 atoms, 100 k-points, bands at 13 k-points): 15 s on 4 vCPUs (AMD EPYC).", "Our DFT code, HSE06 single point with band energies (10 atoms, 81 k-points, bands at 2 k-points): 77 s on 16 vCPUs (AMD EPYC).", "Our DFT code, HSE06 single point (10 atoms, 81 k-points): 57 s on 16 vCPUs (AMD EPYC).", "Our DFT code, r²SCAN single point with band energies (10 atoms, 98 k-points, bands at 4 k-points): 6 s on 4 vCPUs (AMD EPYC).", "Our DFT code, r²SCAN DFPT permittivity and Born charges with their ground state (10 atoms, 50 k-points): 2.4 min on 16 vCPUs (AMD EPYC).", "Our DFT code, r²SCAN DFPT Γ-point phonons with their ground state (10 atoms, 50 k-points): 8.3 min on 16 vCPUs (AMD EPYC).", "pydefect, finite-size charge corrections, 17 runs: 2 to 3 s each on 4 vCPUs (AMD EPYC), summing to 41 s.", "Its runs, timed or not, include those on the perfect crystal, and the semilocal search for the defect's structures."]}}